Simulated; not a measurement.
{"formula": "NiCoO3", "space_group": "P-1", "property": "band gap", "method": {"name": "HSE06, without phonons or spin–orbit coupling", "program": "dft", "known_error": "In our tests on 44 magnetic insulators of 3d metals, HSE06 missed the measured gap, mostly an edge of absorption, by 0.7 eV on average, and was usually too wide."}, "notes": ["Whether the gap is direct is judged in the zone of the magnetic cell, which is twice as large as the crystal's primitive cell and folds its bands.", "The remaining notes are on the crystal's structure and ground state.", "r²SCAN+U can choose the wrong magnetic order, or give one to a crystal that really has none.", "With a U, an order of the d orbitals can distort a crystal far more than it really does."], "caution": "The crystal's structure or ground state is in some doubt; see the notes after the results.", "values": {"band_gap_eV": 1.95, "gap_type": "indirect", "least_direct_gap_eV": 2.09, "sizes_of_the_largest_moments_within_atomic_spheres_μB": {"Ni": 1.65, "Co": 0.92}}, "structure": {"cell": {"a": 4.832, "b": 4.834, "c": 5.256, "alpha": 116.68, "beta": 90.55, "gamma": 119.34}, "sites": [["Ni", "2i", 0.1451, 0.2887, 0.4329], ["Co", "2i", 0.3362, 0.6853, 0.0255], ["O", "2i", 0.0633, 0.7866, 0.231], ["O", "2i", 0.2759, 0.8204, 0.7637], ["O", "2i", 0.4497, 0.5079, 0.2329]], "relaxed_in": "r²SCAN+U (U = 2.4 eV on Ni and 2.3 eV on Co)", "starting_structure": "a calculated one from the Materials Project"}, "ground_state": {"method": "r²SCAN+U", "program": "dft", "energy_above_hull_meV_per_atom": 65, "band_gap_eV": 1.0, "magnetic_order": "antiferromagnetic"}, "notes_on_the_results": {"notes": ["The remaining notes are on the crystal's structure and ground state.", "The crystal's relaxation began in space group R-3 with 10 atoms in the primitive cell, and didn't keep that symmetry.", "Against the structure on which the magnetic orders were first compared, the lowest one's relaxation strains the crystal by up to 1.5% and shifts atoms by up to 0.04 Å."]}, "run_times": {"this_property": ["HSE06 single point with band energies (20 atoms, 48 k-points, bands at 11 k-points, spin-polarised): 78 s on 16 vCPUs (AMD EPYC)."]}}